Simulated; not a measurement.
{"property": "adsorption energy", "adsorbate": "HCHO", "adsorbate_name": "formaldehyde", "adsorbate_formula": "CH2O", "surface": "bare Mo(110)", "series": ["Adsorption of aldehydes and ketones on bare Mo(110), changing the groups on the carbonyl", "Adsorption of HCHO on the close-packed faces of bare metals, changing the metal", "Adsorption of HCHO on the metals, nitrides and oxides that meet in selective deposition, changing the surface"], "definition": "The energy of the slab with one adsorbate, less those of the relaxed clean slab and the free adsorbate, so that a negative one means binding. It has no zero-point, thermal or spin–orbit term.", "method": "Plane-wave PAW DFT, with a dipole correction and Gaussian smearing of 0.2 eV, extrapolated to none. r²SCAN+rVV10 relaxed the slabs at a cutoff of 570 eV with a Γ-centred 3×3 mesh. rev-vdW-DF2, vdW-DF2 and RPBE each relaxed the lowest structure and its references again, with no search of its own (so a looser form may be lower in it) and with the slab scaled to its own lattice, at 510 eV (570 for vdW-DF2). The free adsorbate is in a box, at Γ with 0.01 eV of smearing. The DFT code's cutoffs are the middle of a smooth edge, and its single points have its search for lower electronic states. The slab's runs have no spin.", "slab": "The slab was cut from the bulk crystal, with 4 atomic layers. The lowest 2 are held at the bulk's places. Its cell has 64 Mo, and one adsorbate on one side, which is 0.89 per nm².", "search": "The learned potential PET-MAD with D3 and another learned potential proposed poses from 208 starts and 48 further moves. DFT took a few steps in 10 trials, and went on to relax 3. The search was for the whole molecule, and didn't look for its reactions, whose products may lie much lower. Starts were put in contact, so a barrier may lie between the gas and a structure here.", "known_errors": "Against 16 measured energies of NH₃ and small organic molecules on Cu, Ag, Au and Pt, r²SCAN+rVV10 failed our check. It missed them by 0.22 eV on average (31% of their mean), always binding too strongly, and changes between like cases by 0.22 eV (42%). The other methods' errors in the energies were 11% in rev-vdW-DF2, 34% in vdW-DF2 and 55% in RPBE (4 cases). Against the RPA on its own structures, on Cu, Ru, Mo and TiN, r²SCAN+rVV10 bound molecules more strongly by 0.42 eV on average (44%, in 38 cases), and atoms and radicals by 0.45 eV (12%, in 17). rev-vdW-DF2 did so by 21% and 13%. In 70 random cases, two searches that were at least as thorough as this one differed by over 0.05 eV in five (by up to 1.2 eV, or about 50%), and in a sixth only one of them found a minimum with the molecule whole. So a lower structure is missed in a few per cent or more. In 25 cases, 1.3 to 2 times the area moved the energy by 0.02 eV on average (1%), and 0.19 at most. On ten metallic faces two more held layers moved CO's and O's energies by 0.06 eV on average (2%), and by 0.13 at most.", "adsorption_energy_eV": {"r²SCAN+rVV10": -2.68, "rev-vdW-DF2": -2.4, "vdW-DF2": -1.68, "RPBE": -1.6}, "agreement": "The 4 functionals agree on the sign. They span 1.08 eV, or 40% of r²SCAN+rVV10's value.", "log10_of_the_desorption_rate_per_s": {"about": "Only an estimate, which takes the binding energy for the barrier. Its prefactor of 1e15 per second is assumed, and could be off by two or three powers of ten. Each 0.1 eV of error in the energy is about another, and r²SCAN+rVV10 mostly binds too strongly, so the true rate is probably higher, and may lie outside the range. A reaction may come first.", "150 °C": {"r²SCAN+rVV10": -17, "range_over_the_functionals": [-17, -4]}, "300 °C": {"r²SCAN+rVV10": -9, "range_over_the_functionals": [-9, 1]}}, "in_r²SCAN+rVV10": {"geometry": {"about": "A bond here is a distance within 0.4 Å of the sum of two covalent radii, or 0.3 Å with H.", "binding": "Its O is bonded to 2 Mo of the surface; its C is bonded to 2 Mo of the surface; 1 of its H is bonded to 1 Mo of the surface.", "bonds_to_the_surface": {"adsorbate O (which had bonds to 1 C) to surface Mo": {"ang": [2.07, 2.2], "bond_index_ICOBI": [0.43, 0.35]}, "adsorbate C (which had bonds to 2 H and 1 O) to surface Mo": {"ang": [2.27, 2.45], "bond_index_ICOBI": [0.34, 0.34]}, "adsorbate H (which had bonds to 1 C) to surface Mo": {"ang": [2.08], "bond_index_ICOBI": [0.07]}}, "height_of_its_lowest_O_over_the_outermost_Mo_ang": 1.65, "its_most_changed_bonds_free_and_adsorbed_ang": {"C–O": [[1.198, 1.432]], "C–H": [[1.109, 1.142], [1.109, 1.096]]}, "angles_free_and_adsorbed_deg": {"at its bonded C": [[116.0, 122.0, 122.0], [103.6, 107.6, 110.8]]}, "largest_move_in_the_slab_but_for_H_ang": {"Mo": 0.1}, "shortest_distance_to_its_periodic_images_ang": 9.18}, "parts_of_the_energy_eV": {"straining_the_slab": 0.16, "straining_the_adsorbate": 2.59, "joining_the_two_in_those_shapes": -5.43}, "rVV10's_term_within_the_whole_eV": -0.25, "bader_charges_e": {"net_on_the_adsorbate's_atoms": -1.04, "at_its_closest_bonds_before_and_after": {"adsorbate O (which had bonds to 1 C)": [-1.14, -1.1], "adsorbate C (which had bonds to 2 H and 1 O)": [1.1, 0.01], "adsorbate H (which had bonds to 1 C)": [0.02, -0.02], "surface Mo": [-0.07, 0.31]}}, "dipole_of_the_free_adsorbate_debye": 2.3, "work_function_clean_and_covered_eV": [4.74, 4.55], "d_band_centre_of_the_clean_site_from_the_fermi_level_eV": {"Mo": -0.22}, "vibrations": {"about": "Harmonic and unscaled. The slab is fixed but for atoms bonded to the adsorbate (unless 6.5 or more times as heavy as their partner), so some modes are partly the slab's. The zero-point change is with all of it fixed. The adsorbed list has only modes with over 12% of their kinetic energy on the adsorbate. Modes against the surface are rough, and those under 100 cm⁻¹ aren't listed.", "free_per_cm": [2906, 2856, 1813, 1530, 1265, 1194], "adsorbed_per_cm": [3020, 2498, 1406, 1177, 1106, 859, 528, 471, 416, 336, 237, 184, 144, 137, 126], "change_of_zero_point_energy_on_adsorption_eV": 0.04}, "structure": {"about": "In Å, from the slab's nearest atom, with z along the outward normal.", "cell_ang": [[10.891, 0.0, 0.0], [-3.63, 10.268, 0.0], [0.0, 0.0, 24.0]], "adsorbate": ["C -1.37 -1.31 1.69", "O 0.06 -1.30 1.61", "H -1.71 -0.68 2.51", "H -1.69 -2.36 1.99"], "nearest_atoms_of_the_slab": ["Mo 0.00 0.00 0.00", "Mo -1.89 -2.67 -0.05", "Mo 0.93 -2.59 0.05", "Mo -2.68 -0.08 0.03", "Mo 2.76 -0.03 -0.07", "Mo -4.57 -2.61 -0.06", "Mo -0.91 -5.19 -0.04", "Mo -0.91 -1.33 -2.17", "Mo -3.64 -5.20 -0.06", "Mo 3.59 -2.59 -0.05"]}}, "as_the_other_functionals_relaxed_it": {"rev-vdW-DF2": {"lattice_longer_by_percent": 0.1, "bond_from_its_O_to_Mo_ang": 2.08}, "vdW-DF2": {"lattice_longer_by_percent": 2.7, "binding": "Its O is bonded to 2 Mo of the surface; its C is bonded to 2 Mo of the surface.", "bond_from_its_O_to_Mo_ang": 2.14}, "RPBE": {"lattice_longer_by_percent": 1.0, "bond_from_its_O_to_Mo_ang": 2.1}}, "orbital_levels_from_the_vacuum_eV": {"about": "An empty level within 1.2 eV of the vacuum is left out.", "r²SCAN+rVV10": {"free_adsorbate": {"highest_filled": -6.51, "lowest_empty": -2.29}}}, "runs_below": "They are those on the slab with its adsorbate, and any that ran out of memory. The references' had like inputs, and are left out with their warnings. The first steps were stopped after six on purpose, which the DFT code can call a failure.", "run_times": ["relaxations with a learned potential, and not DFT (68 atoms): 22 s on one shared H100.", "search for poses with the learned potential PET-MAD-S 1.6.0 and D3 (68 atoms): 791 s on 16 vCPUs (AMD EPYC).", "r²SCAN+rVV10 first steps from several poses in the DFT code, 3 runs (68 atoms): 712 to 4,411 s each on 8 vCPUs (AMD EPYC, Intel Xeon).", "r²SCAN+rVV10 relaxation, 2 runs (68 atoms): 534 to 703 s each on 8 vCPUs (AMD EPYC, Intel Xeon).", "r²SCAN+rVV10 forces at displaced structures, for vibrations, in the DFT code (68 atoms): 4,962 s on 8 vCPUs (AMD EPYC).", "run in the DFT code that needed more memory: 518 s on 8 vCPUs (AMD EPYC).", "r²SCAN+rVV10 single point (68 atoms): 886 s on 16 vCPUs (Intel Xeon).", "rev-vdW-DF2 relaxation (68 atoms): 187 s on 8 vCPUs (AMD EPYC).", "rev-vdW-DF2 single point (68 atoms): 117 s on 8 vCPUs (Intel Xeon).", "vdW-DF2 relaxation (68 atoms): 667 s on 8 vCPUs (Intel Xeon).", "vdW-DF2 single point (68 atoms): 147 s on 8 vCPUs (Intel Xeon).", "RPBE relaxation (68 atoms): 430 s on 8 vCPUs (Intel Xeon).", "RPBE single point (68 atoms): 198 s on 8 vCPUs (Intel Xeon)."]}